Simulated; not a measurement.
{"formula": "Rb3Bi(PO4)2", "space_group": "P-3m1", "property": "band gap", "method": {"name": "HSE06, without phonons or spin–orbit coupling, but for the values that name the coupling", "program": "dft", "known_error": "In our tests on 56 compounds of Tl, Pb or Bi, HSE06 without spin–orbit coupling missed the measured gap by 0.5 eV on average, and was usually too wide."}, "notes": ["The change that spin–orbit coupling makes to the gap is from HSE06 made self-consistent with it.", "In our tests on 16 gaps under 4 eV, HSE06 with the coupling was 0.2 eV narrower than measured on average, and it can be 1 eV narrower in an ionic crystal."], "structure": {"cell": {"a": 5.776, "c": 8.163}, "sites": [["Rb", "1a", 0, 0, 0], ["Rb", "2d", "1/3", "2/3", 0.2529], ["Bi", "1b", 0, 0, 0.5], ["P", "2d", "1/3", "2/3", 0.737], ["O", "2d", "1/3", "2/3", 0.922], ["O", "6i", 0.187, 0.813, 0.6716]], "relaxed_in": "r²SCAN", "starting_structure": "a calculated one from the Alexandria database"}, "values": {"band_gap_eV": 5.23, "gap_type": "indirect", "valence_top_at": "H", "conduction_bottom_at": "A", "least_direct_gap_eV": 5.49, "least_direct_gap_at": "A", "band_gap_with_spin_orbit_eV": 4.27, "least_direct_gap_with_spin_orbit_eV": 4.55}, "ground_state": {"method": "r²SCAN", "program": "dft", "energy_above_hull_meV_per_atom": 10, "band_gap_eV": 4.36, "band_gap_with_spin_orbit_eV": 3.42, "magnetic_order": "none"}, "run_times": {"this_property": ["HSE06 single point with band energies (14 atoms, 36 k-points, bands at 4 k-points): 12 s on 16 vCPUs (AMD EPYC).", "HSE06 single point (14 atoms, 18 k-points): 11 s on 16 vCPUs (Intel Xeon).", "HSE06+SOC single point (14 atoms, 18 k-points): 17 s on 16 vCPUs (AMD EPYC).", "Together these used 11 vCPU-minutes."]}}